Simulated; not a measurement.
{"formula": "LaPd9Au3", "space_group": "C2/m", "property": "optical response and colour of a metal", "method": {"name": "r²SCAN", "program": "dft", "known_error": "In our tests on 21 metals, its reflectance near 633 nm missed the measured one by 4 percentage points in the median, but by 19 to 28 in copper, TiN and AuAl₂, and in an earlier test by 38 in VN."}, "notes": ["The spectrum is that of independent particles, without local fields or spin–orbit coupling. The free electrons' damping isn't calculated, but taken as 0.1 eV. The transitions between bands are smeared by 0.1 eV, and their lifetimes, which would smooth peaks and dips, are left out.", "A reflectance is a flat surface's at normal incidence, and the colour is that of its mirror reflection in daylight. They and ε are means over polarisations. The film is free-standing and has that mean ε, and the sunlight is AM1.5G. The sphere is far smaller than the wavelength, and a value for a range is a mean over photon energy. The dip is the lowest clear local minimum from 390 to 750 nm, and its place is only rough.", "r²SCAN puts the filled d bands of Au too high, so any transitions from them begin too low, in a true metal by some tenths of an eV. r²SCAN misplaces the f levels of La, so the transitions from or to them are unreliable.", "The lowest plasmon is taken as the first energy at which ε₁ rises through zero with an ε₂ under 2, or under 5 if that zero is sharp. The strongest peak of energy loss can lie far higher."], "structure": {"cell": {"a": 5.379, "b": 12.98, "c": 6.972, "beta": 112.22}, "sites": [["La", "2a", 0, 0, 0], ["Pd", "2d", 0, 0.5, 0.5], ["Pd", "8j", 0.1049, 0.3916, 0.2199], ["Pd", "8j", 0.1772, 0.1747, 0.3525], ["Au", "2c", 0, 0, 0.5], ["Au", "4e", 0.25, 0.25, 0]], "relaxed_in": "r²SCAN", "starting_structure": "a calculated one from the Alexandria database"}, "values": {"unscreened_plasma_energy_of_free_electrons_eV": 3.23, "least_unscreened_plasma_energy_over_polarisations_eV": 2.94, "polarisation_of_plasmon_and_onset": "in the direction in which the crystal conducts best", "lowest_plasmon_eV": 7.72, "interband_onset_eV": null, "reflectance_percent": {"450 nm": 53, "550 nm": 56, "633 nm": 57, "650 nm": 57}, "permittivity_at_633_nm": {"ε1": -2.5, "ε2": 21}, "dip_in_reflectance": {"wavelength_nm": 420, "reflectance_percent": 51}, "interband_ε2": {"0.5 eV": 76, "0.75 eV": 50, "1 eV": 36, "1.25 eV": 31, "1.5 eV": 26, "2 eV": 20, "3 eV": 14, "5 eV": 5.0}, "plasmonic_quality_−ε1/ε2_at_633_nm": 0.12, "colour_CIELAB": {"L*": 80, "a*": -1, "b*": 3, "C*": 3}, "sunlight_absorbed_by_an_opaque_piece_percent": 39, "daylight_through_a_10_nm_film_percent": 23, "width_of_hyperbolic_range_eV": 0.0, "absorption_of_a_small_sphere_in_water_um2_per_um3": {"400 to 700 nm": 16, "700 to 1350 nm": 5.1}, "mean_interband_ε2_from_800_to_2500_nm": 41}, "ground_state": {"method": "r²SCAN", "program": "dft", "energy_above_hull_meV_per_atom": 52, "magnetic_order": "none"}, "notes_on_the_results": {"notes": ["The free electrons' plasma energy is 3.23 eV (3.7 at 11° from a, 3.0 along b and 2.9 at 33° from c). The plasmon is given for light polarised in the direction in which the crystal conducts best. That polarisation's ε₁ first rises through zero at 1.71 eV, but with an ε₂ of 22 that is too damped to count as a plasmon. The lowest zero that is sharp, or has little loss, is the plasmon at 7.72 eV.", "For light polarised in the direction in which the crystal conducts best, the ε₂ of the transitions between bands is already over 1 at 0.3 eV, the lowest energy that is looked at, so no onset is given. A clear window, in which it stays under 1 just above the plasmon, is looked for only where the plasmon lies under 5 eV.", "At 633 nm, by axis, ε is −4.9 + 20i along b, −4.8 + 20i at 8° from c and 2.3 + 22i nearly perpendicular to the bc plane. Depending on the polarisation, the reflectance runs from 54 to 59%, a contrast of 5 points.", "The absorption of a small sphere of it in water has no strong, clear peak between 0.5 and 5 eV, but rises to 105 μm² per μm³ by 5 eV. The sphere's plasmon needs ε₁ near −3.5 and a small ε₂.", "From 1.20 eV to 2.23 eV, ε₁ is negative for one polarisation and positive for another, and that is the widest of several such stretches. But to count as hyperbolic it has to be larger in size than ε₂ in both, and no such range is 0.05 eV wide. Within that stretch it comes nearest at 1.92 eV, where ε is −5.0 + 20i along b and 2.3 + 22i nearly perpendicular to the bc plane."]}, "run_times": {"this_property": ["r²SCAN single point with independent-particle optics (13 atoms, 324 k-points, 241 bands, k·p interpolation between the k-points): 3.4 min on 16 vCPUs (Intel Xeon)."]}}